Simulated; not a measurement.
{"series": "Capture at the levels of Ag_Si in SiGe, ordered as zinc blende (the real alloy is random)", "what_changes": "the charge", "about": "These values are gathered from the members' own records, and the series may have further members that aren't given here. A pair of members is compared in the methods that have both. The methods disagree on it if two put it in opposite orders, each by more than any stated margin, and it's otherwise too close to tell if one is within that margin. Signs are counted likewise. A percentage is null where the mean size is within the margin. Agreement between methods doesn't show that they're right.", "quantities": [{"quantity": "the level above the valence band, in eV", "methods_and_checks": ["DFT, in supercells of 120 to 224 sites, with the screened hybrid HSE06, r²SCAN with 1/ε∞ of exact exchange (DD-r²SCAN), the middle-range hybrid HISS and plain r²SCAN. Each has its own band edges and its own curves, along the line between the two charges' minima. A small v is a vacancy. HSE06's levels passed their lab check, missing 55 measured ones, mostly in Si, Ge and GaN, by 0.13 eV on average (10% of the gap), while HISS's and r²SCAN's failed it. HSE06's differences within a host missed by 0.14 eV, nearly their own mean size, its only three in oxides were about 0.4 eV too shallow, and no gate oxide or silicon nitride was checked."], "members": [{"member": "(+1/0)", "note": "Its own record has further notes.", "HSE06": 0.18, "DD-r²SCAN": 0.16, "HISS": 0.25, "r²SCAN": 0.05}, {"member": "(0/-1)", "note": "Its own record has further notes.", "HSE06": 0.49, "DD-r²SCAN": 0.49, "HISS": 0.64, "r²SCAN": 0.34}, {"member": "(-1/-2)", "note": "Its own record has further notes.", "HSE06": 0.88, "DD-r²SCAN": 0.86, "HISS": 1.07, "r²SCAN": 0.72}], "agreement": {"margin": 0.03, "all methods": {"on_each_member's_sign": {"agree": 3, "disagree": 0}, "on_each_pair's_order": {"agree": 3, "disagree": 0}}, "DD-r²SCAN against HSE06": {"on_each_member's_sign": {"agree": 3, "disagree": 0}, "on_each_pair's_order": {"agree": 3, "disagree": 0}, "mean_difference": -0.0133, "mean_absolute_difference_as_percent_of_the_mean_size": 2.6, "mean_absolute_difference_in_changes_between_members_as_percent_of_their_mean_size": 2.9}, "HISS against HSE06": {"on_each_member's_sign": {"agree": 3, "disagree": 0}, "on_each_pair's_order": {"agree": 3, "disagree": 0}, "mean_difference": 0.137, "mean_absolute_difference_as_percent_of_the_mean_size": 26.5, "mean_absolute_difference_in_changes_between_members_as_percent_of_their_mean_size": 17.1}, "r²SCAN against HSE06": {"on_each_member's_sign": {"agree": 3, "disagree": 0}, "on_each_pair's_order": {"agree": 3, "disagree": 0}, "mean_difference": -0.147, "mean_absolute_difference_as_percent_of_the_mean_size": 28.4, "mean_absolute_difference_in_changes_between_members_as_percent_of_their_mean_size": 4.3}}}, {"quantity": "the mean of the two charges' relaxation energies, in eV", "methods_and_checks": ["DFT, in supercells of 120 to 224 sites, with the screened hybrid HSE06, r²SCAN with 1/ε∞ of exact exchange (DD-r²SCAN), the middle-range hybrid HISS and plain r²SCAN. Each has its own band edges and its own curves, along the line between the two charges' minima. A small v is a vacancy. These missed their lab check: 20 in HSE06, mostly in GaN, were too large by 0.17 eV on average (53% of their mean), as an offset and not a factor, though changes within a host were good to 28%."], "members": [{"member": "(+1/0)", "note": "Its own record has further notes.", "HSE06": 0.05, "DD-r²SCAN": 0.04, "HISS": 0.07, "r²SCAN": 0.05}, {"member": "(0/-1)", "note": "Its own record has further notes.", "HSE06": 0.09, "DD-r²SCAN": 0.08, "HISS": 0.11, "r²SCAN": 0.05}, {"member": "(-1/-2)", "note": "Its own record has further notes.", "HSE06": 0.11, "DD-r²SCAN": 0.1, "HISS": 0.13, "r²SCAN": 0.07}], "agreement": {"margin": 0.03, "all methods": {"on_each_member's_sign": {"agree": 3, "disagree": 0}, "on_each_pair's_order": {"agree": 0, "disagree": 0, "too_close_to_tell": 3}}, "DD-r²SCAN against HSE06": {"on_each_member's_sign": {"agree": 3, "disagree": 0}, "on_each_pair's_order": {"disagree": 0}, "mean_difference": -0.01, "mean_absolute_difference_as_percent_of_the_mean_size": 12.0, "mean_absolute_difference_in_changes_between_members_as_percent_of_their_mean_size": 0.0}, "HISS against HSE06": {"on_each_member's_sign": {"agree": 3, "disagree": 0}, "on_each_pair's_order": {"disagree": 0}, "mean_difference": 0.02, "mean_absolute_difference_as_percent_of_the_mean_size": 24.0, "mean_absolute_difference_in_changes_between_members_as_percent_of_their_mean_size": 0.0}, "r²SCAN against HSE06": {"on_each_member's_sign": {"agree": 3, "disagree": 0}, "on_each_pair's_order": {"agree": 0, "disagree": 0, "too_close_to_tell": 3}, "mean_difference": -0.0267, "mean_absolute_difference_as_percent_of_the_mean_size": 32.0, "mean_absolute_difference_in_changes_between_members_as_percent_of_their_mean_size": 66.7}}}, {"quantity": "the classical barrier to capturing an electron, in eV, where the level is in the gap and the curves give one under 2.5", "methods_and_checks": ["DFT, in supercells of 120 to 224 sites, with the screened hybrid HSE06, r²SCAN with 1/ε∞ of exact exchange (DD-r²SCAN), the middle-range hybrid HISS and plain r²SCAN. Each has its own band edges and its own curves, along the line between the two charges' minima. A small v is a vacancy. These missed their lab check: half of 16 in HSE06 were 0.12 to 2.3 eV where the measured activation energy is under 0.09, so a high one doesn't show that the real capture is slow."], "members": [{"member": "(+1/0)", "note": "Its own record has further notes. HSE06's is over 2.5."}, {"member": "(0/-1)", "note": "Its own record has further notes. HSE06's is not found, as too few points count."}, {"member": "(-1/-2)", "note": "Its own record has further notes. HSE06's, DD-r²SCAN's and HISS's rest on an extended curve.", "HSE06": 0.03, "DD-r²SCAN": 0.09, "HISS": 0.05, "r²SCAN": 0.0}]}, {"quantity": "the classical barrier to capturing a hole, in eV, where the level is in the gap and the curves give one under 2.5", "methods_and_checks": ["DFT, in supercells of 120 to 224 sites, with the screened hybrid HSE06, r²SCAN with 1/ε∞ of exact exchange (DD-r²SCAN), the middle-range hybrid HISS and plain r²SCAN. Each has its own band edges and its own curves, along the line between the two charges' minima. A small v is a vacancy. These missed their lab check: half of 16 in HSE06 were 0.12 to 2.3 eV where the measured activation energy is under 0.09, so a high one doesn't show that the real capture is slow."], "members": [{"member": "(+1/0)", "note": "Its own record has further notes. HSE06's and HISS's rest on an extended curve.", "HSE06": 0.08, "r²SCAN": 0.0}, {"member": "(0/-1)", "note": "Its own record has further notes. HSE06's is not found, as the level stops moving. r²SCAN's rests on an extended curve."}, {"member": "(-1/-2)", "note": "Its own record has further notes. HSE06's, DD-r²SCAN's and HISS's rest on an extended curve."}]}]}